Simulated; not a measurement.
{"formula": "Rb3ScSb2Te6", "space_group": "C2/m", "property": "Bader charges", "method": {"name": "r²SCAN+rVV10, with Bader's analysis of the density", "program": "our DFT code", "known_error": "In our tests on over 100 crystals, our DFT code's and VASP's mean charges of an element differed by 0.01 e in the median, and by about 0.3 e at most, in perchlorates, where our DFT code's match a calculation with all the electrons."}, "notes": ["A Bader charge is not an oxidation state: in a salt it's usually smaller, and in an alloy it also counts how the atoms share the space.", "Our own script averages the atoms' charges, and gives any maximum of the density on a bond between two like atoms of a non-metal or metalloid to those atoms.", "The values leave out spin–orbit coupling.", "The remaining notes are on the crystal's structure and ground state.", "The gap in r²SCAN+rVV10 is typically 20 to 30% too narrow, by our tests.", "With spin–orbit coupling a gap in r²SCAN+rVV10 is usually too narrow, so it needn't be nearer the real one than the gap without."], "values": {"mean_charges_e": {"Rb": 0.76, "Sc": 1.71, "Sb": 0.74, "Te": -0.91}, "mean_basin_volumes_Å3": {"Rb": 30.0, "Sc": 12.3, "Sb": 25.3, "Te": 46.2}}, "structure": {"cell": {"a": 7.684, "b": 13.303, "c": 8.79, "beta": 106.93}, "sites": [["Rb", "2a", 0, 0, 0], ["Rb", "4g", 0, 0.3287, 0], ["Sc", "2d", 0, 0.5, 0.5], ["Sb", "4h", 0, 0.1661, 0.5], ["Te", "4i", 0.2436, 0, 0.6969], ["Te", "8j", 0.2259, 0.3389, 0.695]], "relaxed_in": "r²SCAN+rVV10", "starting_structure": "a calculated one from the Alexandria database"}, "ground_state": {"method": "r²SCAN+rVV10", "program": "our DFT code", "energy_above_hull_meV_per_atom": 0, "magnetic_order": "none"}, "run_times": {"this_property": ["Our DFT code, r²SCAN+rVV10 single point with Bader charges (12 atoms, 100 k-points): 15 s on 16 vCPUs (Intel Xeon)."]}}